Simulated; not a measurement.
{"subject": "SnO₂ with H on 3.12% of the O sites (1.7×10²¹ cm⁻³)", "series": ["Dopants on 3.12% of the O sites of SnO₂ (1.7×10²¹ cm⁻³)", "H on O in SnO₂"], "host": {"name": "SnO₂", "space_group": "P4_2/mnm", "conventional_vectors_ang": {"a": [4.759, 0.0, 0.0], "b": [0.0, 4.759, 0.0], "c": [0.0, 0.0, 3.201]}, "about": "Its lattice was relaxed beforehand in our DFT code, with r²SCAN.", "conduction_edge_at": "Γ", "valence_edge_at": "Γ"}, "cell": {"about": "One neutral dopant in a periodic cell with the undoped lattice, so the dopants form an ordered array, all of them substitutional, with no pairs, clusters or compensating defects. It doesn't show whether so much can be dissolved, or how much of it would be active in a real sample. In particular, one neutral dopant can't form a negative DX centre by taking another's electron.", "formula": "Sn16O31H", "nearest_dopants_apart_ang": 9.3, "vectors_ang": [[4.759, 4.759, 6.402], [-4.759, 4.759, -6.402], [-4.759, -4.759, 6.402]]}, "structure": {"method": "r²SCAN in VASP 6.6.1 (our patched build), on a k-mesh of 3×3×3, through Γ, with our own optimiser. PBEsol first relaxed 6 starts with no symmetry in a cell of 72 atoms: the dopant on its site, with its neighbours moved out or in, with a bond broken in either of two ways, and shaken. r²SCAN then relaxed the lowest few there, each with the symmetry that it nearly had, and the best once more with no symmetry and a bond stretched. The lowest, and up to three others that might be lower at this concentration, were then relaxed in this cell. A form with less symmetry is taken only if it's lower by about 0.03 eV. In r²SCAN, a dopant whose valence differs from the replaced atom's began with a moment, and unless one is given lost it, or was lower without it. A hybrid's own relaxation, which wasn't run, might trap a carrier that this leaves free.", "site": "O site, beside 3 Sn", "point_group": "mm2", "keeps_the_site's_symmetry": true, "dopant's_move_ang": 0.02, "bonds_ang": ["Sn 2.086", "Sn 2.157", "Sn 2.157"], "the_replaced_atom's_bonds_ang": ["Sn 2.058", "Sn 2.067", "Sn 2.067"], "atoms_near_the_dopant_ang": ["H 0.000 0.000 0.000", "Sn -1.475 -1.475 0.000", "Sn 0.985 0.985 1.647", "Sn 0.985 0.985 -1.647", "O 1.840 1.840 0.000", "O -2.328 -0.482 1.581", "O -0.482 -2.328 -1.581", "O -0.482 -2.328 1.581", "O -2.328 -0.482 -1.581", "O -0.524 2.355 1.582", "O 2.355 -0.524 1.582", "O -0.524 2.355 -1.582", "O 2.355 -0.524 -1.582", "O 0.024 0.024 3.190", "O 0.024 0.024 -3.190", "O -2.907 1.874 0.000", "O 1.874 -2.907 0.000", "Sn 3.325 -1.454 0.000", "Sn -1.454 3.325 0.000", "Sn -1.425 -1.425 3.194", "Sn -1.425 -1.425 -3.194", "O -2.904 -2.904 0.000", "O 1.883 1.883 3.237", "O 1.883 1.883 -3.237"]}, "lattice_strain": {"method": "r²SCAN in VASP 6.6.1 (our patched build): the doped cell's stress, less the undoped cell's and corrected for the plane waves' cutoff and the forces left on its atoms, over the host's stiffness. This is the strain that would free the cell, to first order, averaged over the dopant's orientations. It includes the free carriers' own effect. The bands below are at the undoped lattice, and the gap's further change is the undoped host's under this strain, in r²SCAN.", "known_error": "Against measured lattices, for 17 dopants in Si, Ge, diamond, GaAs, GaSb and two oxides, the median error in the strain over the dopants' density was 0.25 Å³, or 9%, with every sign right, which passed our check. In those oxides, Nb's in SrTiO₃ was 1% too large, and Sn's in In₂O₃ 37% too small. It has no layered host.", "mean_linear_strain_percent": 0.365, "by_axis_percent": {"across c": 0.295, "along c": 0.504}, "linear_strain_over_the_dopants'_density_ang3": 2.12, "gap's_further_change_eV": -0.133}, "bands": {"method": "Each method is a self-consistent run in VASP 6.6.1 (our patched build) on the structure above, with a Gaussian smearing of 0.08 eV and no spin–orbit coupling. Our own script unfolds its orbitals by projecting them on the host's Bloch states. A doped cell's band edge is where most of the weight of the host's edge state has gone, so the dopant's own states may lie in the gap beyond it. Where the dopant splits degenerate states, an edge or valley is the mean of those that fold onto one k-point of the cell. Changes are from the same cell with no dopant, and an edge's own shift is against the mean potential at the cores of the host's atoms beyond the dopant's neighbours. A share on an atom is that of the weight within all the atoms' spheres. Carriers count as free where over half of their orbital (or 35%, if that gives a whole number of them) lies on the host's few states nearest the edge, or nearly all on its nearest dozen, and the edge itself holds some. Two filled orbitals that share one such state evenly count as one. The plane waves reach 430 eV, with the PAW files H_GW, O_GW and Sn_d. The undoped host's Fermi surface for that many carriers comes from fine k-meshes of its primitive cell, in the same method, at 0 K, and gives the rigid bands' values. The unfolded band's shift and slope at one pair of k-points then give the values with the dopant, and those with the same carriers in a uniform background in its place. Those points lie away from the array's Bragg planes, on HSE06's surface for the nearest of 0.5, 1, 2 or 3 carriers in the cell. An ordered array also slows an orbital just by mixing in the host's states that it folds nearby, as a random alloy wouldn't. So the slope is divided by that which the same mixture of up to 14 of the nearest would have in the rigid bands. The Fermi level and the edges keep the array's repulsion between those states, except among nearly level ones, whose mean is taken. The optical mass is ne²/ε₀ωp², with ωp unscreened, so a measured plasma edge lies lower by about √ε∞. It has no enhancement by phonons. None of these functionals has the carriers' dynamical screening, which narrows a real doped crystal's gap, and only the hybrid has part of their exchange. The absorption edge is the lowest vertical transition that the carriers don't block, whether or not it's allowed, with no excitons or band tails. The band that holds no carriers is taken to shift as its edge does. The array folds host states near the conduction edge onto each other, and the dopant's self-consistent potential mixes them. The scattering potential is the root-mean-square matrix element between those that first become nearly level, about 1.90 eV from the edge and 0.82 Å⁻¹ apart, times the cell's volume. Where a second band is nearly level at the same wavevector, the mean includes the element with it too, which may be zero by symmetry. In the Born approximation the rate of scattering between them goes as its square. It isn't a mobility, and says nothing of scattering between other states. It's left out where the dopant mixes them strongly with further levels.", "known_error": "The masses missed our check against measured plasma energies: for 10 pairs of host and dopant, HSE06's median error was 32%, and the meta-GGAs' 19 to 34%. In HSE06, Mo in In₂O₃ got no mass, and counts as a miss. P in Ge was within 1%, Sn in In₂O₃ about 10% too light, C in GaAs 45% too heavy, and Nb in SrTiO₃ 65% too light. Two labs' masses for Al in ZnO themselves differ by a factor of 1.8. The rise of the absorption edge, or of the Fermi level over the valence edge, missed our check: for 10 donors in oxides and GaN, HSE06's was always above the measured one, by a median of 0.24 eV, or 82%, and the meta-GGAs' by 0.23 to 0.29 eV. It had the right order in 39 of the 41 pairs of one lab's samples that differ by over 0.05 eV. The gap's narrowing by carriers missed our check: for Si in β-Ga₂O₃ and Zn in GaAs, HSE06 gave only about 12% of that inferred from measurements, and the meta-GGAs about 5%. In our tests on F in ZnO and Al in Si, a cutoff of 620 eV with finer grids moved the meta-GGAs' change of gap, Fermi level and mass by at most 1%. For Al in 54 atoms of Si, a finer k-mesh moved HSE06's by 3%, 1% and under 1%. The array's shape matters. For 147 dopants in two shapes of cell, scaled to one concentration, r²SCAN's change of gap differed by a median of 0.012 eV (28% of it), and for one in ten by over 0.04 eV, or more than its own size. Between two shapes of cell, for 120 donors and acceptors in r²SCAN, the dopant's effect on the Fermi level differed by a median of 0.006 eV (2% of its depth), and for one in ten by over 0.04 eV (9%). Its effect on the mass differed by under 4% of the mass for nine in ten.", "HSE06, a screened hybrid": {"k_mesh": "2×2×2, shifted off Γ", "spin": "It was run without spin.", "outcome": "Each dopant gives 1 free electron to the host's conduction band, or 1.7×10²¹ cm⁻³.", "undoped_gap_eV": 2.827, "gap_change_eV": 0.282, "conduction_edge": {"shift_eV": 0.205, "weight_kept_percent": 91, "on_the_dopant_percent": 3.0}, "valence_edge": {"shift_eV": -0.078, "weight_kept_percent": 93, "on_the_dopant_percent": 0.0}, "free_electrons": {"with_the_dopant": {"fermi_level_above_the_conduction_edge_eV": 1.136, "fermi_level_above_the_valence_edge_eV": 4.245, "absorption_edge's_rise_eV": 1.651, "optical_mass_in_electron_masses": 0.568, "unscreened_plasma_energy_eV": 2.05}, "undoped_in_a_uniform_background": {"gap_change_eV": -0.156, "fermi_level_above_the_conduction_edge_eV": 1.672, "absorption_edge's_rise_eV": 1.749, "optical_mass_in_electron_masses": 0.418, "unscreened_plasma_energy_eV": 2.38}, "undoped_with_rigid_bands": {"fermi_level_above_the_conduction_edge_eV": 1.62, "absorption_edge's_rise_eV": 1.853, "optical_mass_in_electron_masses": 0.43, "optical_mass_by_axis": {"across c": 0.463, "along c": 0.376}, "unscreened_plasma_energy_eV": 2.35, "states_at_the_fermi_level_per_eV_cm3": 2.1e+21}}, "band_at_the_fermi_surface": {"slope_over_the_undoped_band's": 0.76, "with_only_the_seven_nearest_put_down_to_the_array": 0.74, "with_the_array's_own_slowing": 0.64, "weight_kept_percent": 70, "on_the_dopant_percent": 0.8, "mostly_in_its_shell": "s", "on_the_replaced_atom_when_undoped_percent": 1.5}, "scattering_potential_for_electrons_eV_ang3": 210.0, "notes": ["The dopant's effect on the Fermi level's depth is uncertain, as another method's note shows."]}, "r²SCAN, a meta-GGA": {"k_mesh": "5×5×5, through Γ", "spin": "It was run without spin.", "outcome": "Each dopant gives 1 free electron to the host's conduction band, or 1.7×10²¹ cm⁻³.", "undoped_gap_eV": 1.787, "gap_change_eV": 0.412, "conduction_edge": {"shift_eV": 0.334, "weight_kept_percent": 90, "on_the_dopant_percent": 3.4}, "valence_edge": {"shift_eV": -0.078, "weight_kept_percent": 93, "on_the_dopant_percent": 0.0}, "free_electrons": {"with_the_dopant": {"fermi_level_above_the_conduction_edge_eV": 1.056, "fermi_level_above_the_valence_edge_eV": 3.255, "absorption_edge's_rise_eV": 1.704, "optical_mass_in_electron_masses": 0.626, "unscreened_plasma_energy_eV": 1.95}, "undoped_in_a_uniform_background": {"gap_change_eV": -0.012, "fermi_level_above_the_conduction_edge_eV": 1.587, "absorption_edge's_rise_eV": 1.812, "optical_mass_in_electron_masses": 0.453, "unscreened_plasma_energy_eV": 2.29}, "undoped_with_rigid_bands": {"fermi_level_above_the_conduction_edge_eV": 1.58, "absorption_edge's_rise_eV": 1.816, "optical_mass_in_electron_masses": 0.454, "optical_mass_by_axis": {"across c": 0.488, "along c": 0.398}, "unscreened_plasma_energy_eV": 2.29, "states_at_the_fermi_level_per_eV_cm3": 2.3e+21}, "rigid_bands'_change_with_spin_orbit_coupling": {"fermi_level's_depth_eV": -0.001, "optical_mass_percent": 0}}, "band_at_the_fermi_surface": {"slope_over_the_undoped_band's": 0.72, "with_only_the_seven_nearest_put_down_to_the_array": 0.7, "with_the_array's_own_slowing": 0.6, "weight_kept_percent": 68, "on_the_dopant_percent": 0.8, "mostly_in_its_shell": "s", "on_the_replaced_atom_when_undoped_percent": 1.5}, "notes": ["The dopant's effect on the Fermi level's depth is uncertain. Against the uniform background it's -0.53 eV by the sampled k-points, but -0.57 eV by the two cells' own k-meshes, of a depth of 1.06 eV.", "The mass with the dopant is rough, and may change much with the cell, since the band keeps only 68% of its weight at the sampled k-points."]}, "TASK, a meta-GGA made for band gaps": {"k_mesh": "5×5×5, through Γ", "spin": "It was run without spin.", "outcome": "Each dopant gives 1 free electron to the host's conduction band, or 1.7×10²¹ cm⁻³.", "undoped_gap_eV": 2.658, "gap_change_eV": 0.34, "conduction_edge": {"shift_eV": 0.261, "weight_kept_percent": 92, "on_the_dopant_percent": 2.8}, "valence_edge": {"shift_eV": -0.079, "weight_kept_percent": 94, "on_the_dopant_percent": 0.0}, "free_electrons": {"with_the_dopant": {"fermi_level_above_the_conduction_edge_eV": 0.983, "fermi_level_above_the_valence_edge_eV": 3.981, "absorption_edge's_rise_eV": 1.564, "optical_mass_in_electron_masses": 0.652, "unscreened_plasma_energy_eV": 1.91}, "undoped_in_a_uniform_background": {"gap_change_eV": -0.03, "fermi_level_above_the_conduction_edge_eV": 1.505, "absorption_edge's_rise_eV": 1.716, "optical_mass_in_electron_masses": 0.456, "unscreened_plasma_energy_eV": 2.28}, "undoped_with_rigid_bands": {"fermi_level_above_the_conduction_edge_eV": 1.494, "absorption_edge's_rise_eV": 1.735, "optical_mass_in_electron_masses": 0.458, "optical_mass_by_axis": {"across c": 0.49, "along c": 0.406}, "unscreened_plasma_energy_eV": 2.28, "states_at_the_fermi_level_per_eV_cm3": 2.3e+21}}, "band_at_the_fermi_surface": {"slope_over_the_undoped_band's": 0.7, "with_only_the_seven_nearest_put_down_to_the_array": 0.67, "with_the_array's_own_slowing": 0.56, "weight_kept_percent": 65, "on_the_dopant_percent": 0.8, "mostly_in_its_shell": "s", "on_the_replaced_atom_when_undoped_percent": 1.5}, "notes": ["The dopant's effect on the Fermi level's depth is uncertain. Against the uniform background it's -0.52 eV by the sampled k-points, but -0.58 eV by the two cells' own k-meshes, of a depth of 0.98 eV.", "The mass with the dopant is rough, and may change much with the cell, since the band keeps only 65% of its weight at the sampled k-points."]}, "LAK, a meta-GGA made for gaps and bonding": {"k_mesh": "5×5×5, through Γ", "spin": "It was run without spin.", "outcome": "Each dopant gives 1 free electron to the host's conduction band, or 1.7×10²¹ cm⁻³.", "undoped_gap_eV": 2.191, "gap_change_eV": 0.38, "conduction_edge": {"shift_eV": 0.305, "weight_kept_percent": 92, "on_the_dopant_percent": 2.9}, "valence_edge": {"shift_eV": -0.076, "weight_kept_percent": 93, "on_the_dopant_percent": 0.0}, "free_electrons": {"with_the_dopant": {"fermi_level_above_the_conduction_edge_eV": 1.029, "fermi_level_above_the_valence_edge_eV": 3.6, "absorption_edge's_rise_eV": 1.646, "optical_mass_in_electron_masses": 0.64, "unscreened_plasma_energy_eV": 1.93}, "undoped_in_a_uniform_background": {"gap_change_eV": -0.004, "fermi_level_above_the_conduction_edge_eV": 1.542, "absorption_edge's_rise_eV": 1.775, "optical_mass_in_electron_masses": 0.453, "unscreened_plasma_energy_eV": 2.29}, "undoped_with_rigid_bands": {"fermi_level_above_the_conduction_edge_eV": 1.537, "absorption_edge's_rise_eV": 1.774, "optical_mass_in_electron_masses": 0.454, "optical_mass_by_axis": {"across c": 0.489, "along c": 0.397}, "unscreened_plasma_energy_eV": 2.29, "states_at_the_fermi_level_per_eV_cm3": 2.3e+21}}, "band_at_the_fermi_surface": {"slope_over_the_undoped_band's": 0.71, "with_only_the_seven_nearest_put_down_to_the_array": 0.69, "with_the_array's_own_slowing": 0.58, "weight_kept_percent": 67, "on_the_dopant_percent": 0.8, "mostly_in_its_shell": "s", "on_the_replaced_atom_when_undoped_percent": 1.4}, "notes": ["The dopant's effect on the Fermi level's depth is uncertain. Against the uniform background it's -0.51 eV by the sampled k-points, but -0.56 eV by the two cells' own k-meshes, of a depth of 1.03 eV.", "The mass with the dopant is rough, and may change much with the cell, since the band keeps only 67% of its weight at the sampled k-points."]}, "agreement": "The methods agree on the number of free carriers. At the undoped lattice the gap widens in HSE06, r²SCAN, TASK and LAK. Against the rigid bands', the optical mass rises in HSE06, r²SCAN, TASK and LAK."}, "run_times": ["PBEsol relaxation of a doped cell in VASP, 6 runs (72 atoms): 410 to 882 s each on 8 vCPUs (AMD EPYC).", "r²SCAN relaxation of a doped cell in VASP, 3 runs (72 atoms): 1,300 to 4,376 s each on 32 vCPUs (AMD EPYC, Intel Xeon).", "r²SCAN relaxation of a doped cell in VASP (48 atoms): 1,139 s on 16 vCPUs (AMD EPYC).", "r²SCAN bands of the doped cell in VASP (48 atoms): 545 s on 32 vCPUs (AMD EPYC).", "r²SCAN stress of the doped cell in VASP (48 atoms): 1,342 s on 32 vCPUs (AMD EPYC).", "r²SCAN stress of the undoped cell in VASP (48 atoms): 475 s on 32 vCPUs (AMD EPYC).", "r²SCAN bands of the undoped cell in VASP (48 atoms): 468 s on 32 vCPUs (AMD EPYC).", "r²SCAN bands of the undoped cell with carriers in a uniform background in VASP (48 atoms): 519 s on 32 vCPUs (AMD EPYC).", "TASK bands of the doped cell in VASP (48 atoms): 1,296 s on 32 vCPUs (AMD EPYC).", "TASK bands of the undoped cell in VASP (48 atoms): 448 s on 32 vCPUs (AMD EPYC).", "TASK bands of the undoped cell with carriers in a uniform background in VASP (48 atoms): 723 s on 32 vCPUs (AMD EPYC).", "LAK bands of the doped cell in VASP (48 atoms): 605 s on 32 vCPUs (AMD EPYC).", "LAK bands of the undoped cell in VASP (48 atoms): 436 s on 32 vCPUs (AMD EPYC).", "LAK bands of the undoped cell with carriers in a uniform background in VASP (48 atoms): 501 s on 32 vCPUs (AMD EPYC).", "HSE06 bands of the doped cell in VASP (48 atoms): 2,937 s on 32 vCPUs (AMD EPYC).", "HSE06 bands of the undoped cell in VASP (48 atoms): 1,456 s on 32 vCPUs (Intel Xeon).", "HSE06 bands of the undoped cell with carriers in a uniform background in VASP (48 atoms): 2,995 s on 32 vCPUs (AMD EPYC)."]}